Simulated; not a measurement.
{"material": "monolayer BiOBr on Sc(0001)", "family": "contacts to monolayer semiconductors", "design": {"channel": "BiOBr", "contact": "Sc", "face": null}, "system": "monolayer BiOBr on Sc(0001)", "channel": "BiOBr", "contact": "Sc", "contact_structure": "hcp", "contact_face": "(0001)", "method": "One unstrained sheet on a slab of the contact, relaxed in r²SCAN+rVV10 by our DFT code, with 0.1 eV of Gaussian smearing, from a structure that the learned potential PET-MAD had chosen and relaxed. The Fermi level and the electrostatic potential are from r²SCAN+rVV10 single points in our DFT code. The work of separation is from r²SCAN+rVV10 single points on the whole and its two parts, in our DFT code. The free sheet's HSE06 band edges, from our DFT code, with spin–orbit shifts from HSE06 runs with and without the coupling in our DFT code, are placed by the electrostatic potential at the sheet's innermost atoms. The values are the cells' weighted mean. The check against measurements used spin–orbit shifts from r²SCAN+rVV10 in VASP, and wasn't repeated with the shifts that are used here.", "check_against_measurements": {"summary": "Against published spectra of 18 monolayers on clean conductors (such as those of Bruix et al.), hole barriers were 0.20 eV off (root mean square, and 0.64 at worst), and the change from one channel to another 0.13 eV off, while three monolayer transistors' electron barriers (Xing et al. and Liu et al.) were 0.16 to 0.63 eV under the calculated ones. The change from one contact to another is much less sure: in those spectra it was 0.23 eV off, no better than predicting no change (0.20), and in devices, mostly of thicker flakes that were calculated as one sheet, it was 0.34 eV off against 0.42, a gain that rests on one laboratory's series, with only 5 of 14 large calculated changes measured at half their size or more. One more measured contact gave no result, as its relaxation didn't settle. A later comparison, with one spectrum each of MoSSe, WSSe, PtTe₂, phosphorene, arsenene and PbI₂ (such as that of Sakano et al.), was worse: their hole barriers were 0.38 eV off (0.73 for phosphorene), and a change of channel 0.41 eV, against 0.73 for predicting none. Beyond those, only the dichalcogenides of Mo and W, PtSe₂, InSe and GaSe were compared. The other properties, the metallic compounds and most of the other contacts weren't.", "properties": {"electron barrier": {"bar": "missed, with an error of 0.23 eV in a change of contact in spectra, against 0.20 for predicting no change, though it met the bar in devices and, over all the spectra, for a change of channel", "least_change_taken_as_resolved": "0.45 eV"}, "hole barrier": {"bar": "missed, with an error of 0.23 eV in a change of contact in spectra, against 0.20 for predicting no change, though it met the bar in devices and, over all the spectra, for a change of channel", "least_change_taken_as_resolved": "0.45 eV"}}, "failed": {"a barrier's change between two contacts, against spectra": "an error in a change of 0.23 eV, against a bar of 0.40 and 0.20 for predicting no change, though it beat that against devices"}}, "limits": "This is an ideal, clean and static contact to an undoped sheet, unlike a metal that is evaporated straight onto one. The free sheet's edges are moved rigidly, which leaves out the contact's screening of the gap and the mixing of their states. Barriers read from transistors can be far lower. Only pure Fe, Co and Ni have spin, and no charge density wave is looked for, though a contact's free top layer can relax into one. The sheet can shift one thin slab's work function by up to about 0.3 eV.", "caution": "Some of these results are doubtful; see the notes after them.", "definitions": "The electron barrier is the sheet's conduction edge less the Fermi level, and the hole barrier the Fermi level less its valence edge. The spacing is between the two facing planes of atoms. The work of separation parts the two without letting either relax.", "free_sheet": {"structure": "matlockite type", "lattice_A": [3.898, 3.898], "ionisation_energy_eV": 7.879, "electron_affinity_eV": 4.886}, "values": {"electron_barrier_eV": -0.884, "hole_barrier_eV": 3.877, "work_function_of_slab_underside_eV": 3.864, "vacuum_level_change_on_adding_sheet_eV": 0.291, "rigid_work_of_separation_J_per_m2": 1.301, "spacing_between_outer_planes_A": 2.239}, "cells": [{"contact_thickness": "4 planes", "contact_strains": [-0.0034, -0.0411], "area_A2": 45.59, "weight": 0.5, "values": {"electron_barrier_eV": -0.883, "hole_barrier_eV": 3.877, "work_function_of_slab_underside_eV": 3.884, "vacuum_level_change_on_adding_sheet_eV": 0.271, "rigid_work_of_separation_J_per_m2": 1.293, "spacing_between_outer_planes_A": 2.238}, "largest_force_eV_per_A": 0.036, "structure_from_learned_potential": {"cell_A": [[3.898, 3.898, 0.0], [-7.797, 3.898, 0.0], [0.0, 0.0, 30.008]], "symbols": ["Bi", "Br", "Bi", "O", "O", "Br", "Bi", "Br", "Bi", "O", "O", "Br", "Bi", "Br", "Bi", "O", "O", "Br", "Sc", "Sc", "Sc", "Sc", "Sc", "Sc", "Sc", "Sc", "Sc", "Sc", "Sc", "Sc", "Sc", "Sc", "Sc", "Sc", "Sc", "Sc", "Sc", "Sc"], "positions_A": [[-8.085, 10.133, 21.414], [-6.144, 12.07, 23.008], [-6.129, 12.089, 18.919], [-8.087, 12.083, 20.104], [-6.149, 10.121, 20.092], [-8.055, 10.244, 17.032], [-4.196, 6.23, 21.414], [-2.248, 8.169, 23.004], [-2.243, 8.18, 18.928], [-4.205, 8.164, 20.099], [-2.235, 6.227, 20.112], [-4.16, 6.226, 17.094], [-4.209, 10.116, 21.412], [-2.251, 12.062, 23.007], [-2.266, 12.058, 18.913], [-4.196, 12.071, 20.116], [-2.26, 10.12, 20.112], [-4.264, 10.013, 17.027], [0.821, 3.14, 14.68], [0.008, 0.075, 14.772], [-1.538, 5.499, 14.693], [-2.294, 2.36, 14.778], [-4.629, 4.69, 14.755], [-0.52, 1.819, 12.244], [2.599, 2.599, 12.244], [-2.859, 4.158, 12.244], [0.26, 4.938, 12.244], [-5.978, 3.379, 12.244], [0.78, 3.119, 9.577], [0.0, 0.0, 9.577], [-1.559, 5.458, 9.577], [-2.339, 2.339, 9.577], [-4.678, 4.678, 9.577], [-0.52, 1.819, 7.0], [2.599, 2.599, 7.0], [-2.859, 4.158, 7.0], [0.26, 4.938, 7.0], [-5.978, 3.379, 7.0]]}, "structure_after_dft": {"cell_A": [[3.898, 3.898, 0.0], [-7.797, 3.898, 0.0], [0.0, 0.0, 30.008]], "symbols": ["Bi", "Br", "Bi", "O", "O", "Br", "Bi", "Br", "Bi", "O", "O", "Br", "Bi", "Br", "Bi", "O", "O", "Br", "Sc", "Sc", "Sc", "Sc", "Sc", "Sc", "Sc", "Sc", "Sc", "Sc", "Sc", "Sc", "Sc", "Sc", "Sc", "Sc", "Sc", "Sc", "Sc", "Sc"], "positions_A": [[-8.074, 10.138, 21.413], [-6.135, 12.081, 22.989], [-6.115, 12.093, 18.922], [-8.084, 12.09, 20.103], [-6.142, 10.128, 20.091], [-8.056, 10.258, 16.98], [-4.189, 6.233, 21.411], [-2.241, 8.179, 22.992], [-2.236, 8.18, 18.939], [-4.191, 8.166, 20.1], [-2.222, 6.229, 20.113], [-4.152, 6.224, 17.056], [-4.204, 10.111, 21.409], [-2.245, 12.07, 22.988], [-2.27, 12.055, 18.913], [-4.188, 12.075, 20.119], [-2.254, 10.127, 20.114], [-4.253, 9.995, 16.967], [0.838, 3.148, 14.713], [0.002, 0.088, 14.809], [-1.53, 5.505, 14.708], [-2.276, 2.364, 14.815], [-4.62, 4.702, 14.772], [-0.52, 1.819, 12.257], [2.599, 2.599, 12.257], [-2.859, 4.158, 12.257], [0.26, 4.938, 12.257], [-5.978, 3.379, 12.257], [0.78, 3.119, 9.592], [0.0, 0.0, 9.592], [-1.559, 5.458, 9.592], [-2.339, 2.339, 9.592], [-4.678, 4.678, 9.592], [-0.52, 1.819, 6.98], [2.599, 2.599, 6.98], [-2.859, 4.158, 6.98], [0.26, 4.938, 6.98], [-5.978, 3.379, 6.98]]}}, {"contact_thickness": "5 planes", "contact_strains": [-0.0034, -0.0411], "area_A2": 45.59, "weight": 0.5, "values": {"electron_barrier_eV": -0.884, "hole_barrier_eV": 3.878, "work_function_of_slab_underside_eV": 3.844, "vacuum_level_change_on_adding_sheet_eV": 0.311, "rigid_work_of_separation_J_per_m2": 1.309, "spacing_between_outer_planes_A": 2.24}, "largest_force_eV_per_A": 0.037, "structure_from_learned_potential": {"cell_A": [[3.898, 3.898, 0.0], [-7.797, 3.898, 0.0], [0.0, 0.0, 32.677]], "symbols": ["Bi", "Br", "Bi", "O", "O", "Br", "Bi", "Br", "Bi", "O", "O", "Br", "Bi", "Br", "Bi", "O", "O", "Br", "Sc", "Sc", "Sc", "Sc", "Sc", "Sc", "Sc", "Sc", "Sc", "Sc", "Sc", "Sc", "Sc", "Sc", "Sc", "Sc", "Sc", "Sc", "Sc", "Sc", "Sc", "Sc", "Sc", "Sc", "Sc"], "positions_A": [[-8.077, 10.13, 24.083], [-6.134, 12.07, 25.677], [-6.121, 12.085, 21.586], [-8.079, 12.08, 22.773], [-6.14, 10.117, 22.762], [-8.05, 10.237, 19.704], [-4.188, 6.226, 24.083], [-2.238, 8.168, 25.674], [-2.236, 8.175, 21.598], [-4.197, 8.161, 22.771], [-2.227, 6.223, 22.78], [-4.155, 6.22, 19.764], [-4.202, 10.113, 24.082], [-2.241, 12.062, 25.677], [-2.259, 12.053, 21.584], [-4.188, 12.068, 22.786], [-2.252, 10.117, 22.782], [-4.256, 10.001, 19.696], [0.821, 3.142, 17.352], [0.008, 0.073, 17.442], [-1.538, 5.5, 17.363], [-2.291, 2.36, 17.448], [-4.629, 4.688, 17.425], [-0.52, 1.819, 14.915], [2.599, 2.599, 14.915], [-2.859, 4.158, 14.915], [0.26, 4.938, 14.915], [-5.978, 3.379, 14.915], [0.78, 3.119, 12.234], [0.0, 0.0, 12.234], [-1.559, 5.458, 12.234], [-2.339, 2.339, 12.234], [-4.678, 4.678, 12.234], [-0.52, 1.819, 9.58], [2.599, 2.599, 9.58], [-2.859, 4.158, 9.58], [0.26, 4.938, 9.58], [-5.978, 3.379, 9.58], [0.78, 3.119, 7.0], [0.0, 0.0, 7.0], [-1.559, 5.458, 7.0], [-2.339, 2.339, 7.0], [-4.678, 4.678, 7.0]]}, "structure_after_dft": {"cell_A": [[3.898, 3.898, 0.0], [-7.797, 3.898, 0.0], [0.0, 0.0, 32.677]], "symbols": ["Bi", "Br", "Bi", "O", "O", "Br", "Bi", "Br", "Bi", "O", "O", "Br", "Bi", "Br", "Bi", "O", "O", "Br", "Sc", "Sc", "Sc", "Sc", "Sc", "Sc", "Sc", "Sc", "Sc", "Sc", "Sc", "Sc", "Sc", "Sc", "Sc", "Sc", "Sc", "Sc", "Sc", "Sc", "Sc", "Sc", "Sc", "Sc", "Sc"], "positions_A": [[-8.067, 10.134, 24.073], [-6.128, 12.076, 25.649], [-6.109, 12.088, 21.583], [-8.077, 12.086, 22.763], [-6.136, 10.123, 22.75], [-8.053, 10.252, 19.634], [-4.181, 6.229, 24.071], [-2.234, 8.175, 25.652], [-2.229, 8.176, 21.599], [-4.183, 8.162, 22.759], [-2.215, 6.225, 22.772], [-4.141, 6.217, 19.708], [-4.197, 10.107, 24.069], [-2.238, 12.066, 25.648], [-2.263, 12.05, 21.573], [-4.181, 12.07, 22.779], [-2.247, 10.123, 22.773], [-4.251, 9.991, 19.619], [0.83, 3.145, 17.362], [-0.002, 0.084, 17.456], [-1.535, 5.501, 17.363], [-2.28, 2.358, 17.462], [-4.626, 4.699, 17.422], [-0.52, 1.819, 14.91], [2.599, 2.599, 14.91], [-2.859, 4.158, 14.91], [0.26, 4.938, 14.91], [-5.978, 3.379, 14.91], [0.78, 3.119, 12.278], [0.0, 0.0, 12.278], [-1.559, 5.458, 12.278], [-2.339, 2.339, 12.278], [-4.678, 4.678, 12.278], [-0.52, 1.819, 9.602], [2.599, 2.599, 9.602], [-2.859, 4.158, 9.602], [0.26, 4.938, 9.602], [-5.978, 3.379, 9.602], [0.78, 3.119, 7.011], [0.0, 0.0, 7.011], [-1.559, 5.458, 7.011], [-2.339, 2.339, 7.011], [-4.678, 4.678, 7.011]]}}], "notes_on_the_results": {"notes": ["in the slab's own method the sheet's conduction edge lies at −0.70 eV from the Fermi level, so with 0.1 eV of smearing electrons enter that band and hold the Fermi level there; the electron barrier uses HSE06's edge with its spin–orbit shift, which lies at −0.18 eV from that one", "a negative electron barrier means that there is none, and its size is overstated, by up to 0.18 eV, since in the slab's own method, which has no spin–orbit coupling, that band begins to fill so much later", "the sheet is chemically bound, by over 1 J/m², so mixed states may lie in its gap, and the barriers only say where the free sheet's edges would lie"]}, "run_times": ["starting structure from the learned potential PET-MAD, 2 runs (38 to 43 atoms): 31 s each on 16 vCPUs (AMD EPYC).", "r²SCAN+rVV10 relaxation in our DFT code, 2 runs (38 to 43 atoms): 70 to 107 s each on 16 vCPUs (AMD EPYC).", "r²SCAN+rVV10 single point in our DFT code, 2 runs (38 to 43 atoms): 203 to 312 s each on 16 vCPUs (AMD EPYC, Intel Xeon).", "r²SCAN+rVV10 single points on the whole and its two parts in our DFT code, 2 runs (38 to 43 atoms): 76 to 138 s each on 16 vCPUs (AMD EPYC).", "HSE06 run on the free sheet of BiOBr for its spin–orbit shifts, without the coupling, started from r²SCAN, in our DFT code (6 atoms): 557 s on 16 vCPUs (Intel Xeon).", "HSE06 run on the free sheet of BiOBr for its spin–orbit shifts, with the coupling, started from r²SCAN, in our DFT code (6 atoms): 3,389 s on 16 vCPUs (Intel Xeon)."]}